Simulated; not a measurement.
{"formula": "HfZrO4", "space_group": "Cmmm", "property": "a dopant's or impurity's charge states, levels and formation energy", "of": {"defect": "Ce on Zr's site"}, "series": ["Guests on Zr's site in HfZrO4 (Cmmm)", "Ce on Zr's site in different crystals"], "results": {"r²SCAN": {"method": {"name": "r²SCAN supercell at one k-point, searched from several starting structures in PBEsol, corrected for its size, and set against HSE06's band edges", "program": "VASP 6.6.1 for the supercells and the alignment of the band edges, and our DFT code for the host's permittivities, gap in HSE06 and competing phases, with our own scripts for the search, the relaxations and the size correction", "known_error": "Levels of a 4f shell weren't checked against measurement. In r²SCAN, Eu's lay 1.1 and 2.9 eV nearer the valence band, in two crystals, than an empirical model of spectra puts them. Formation energies were checked only for 8 interstitial 3d metals in Si, and were 0.43 eV (16%) from measured ones on average, and mostly too low.", "formation_energies": "They are VASP's, all raised by 0.04 eV, which is our DFT code's difference from it on single points at a charge of 0, each with its own elements. That is because VASP's PAW files here are lighter."}, "values": {"host_band_gap_in_HSE06_eV": 5.3, "stable_charges": [0, -1], "further_charges_may_be_stable": true, "transition_levels": [{"charges": "0/-1", "above_valence_band_eV": 3.58, "below_conduction_band_eV": 1.71}], "formation_energy_with_fermi_level_at_valence_band_top_eV": {"0": 0.81, "-1": 4.4}, "formation_energy_with_fermi_level_in_mid_gap_eV": 0.81, "growth_for_these_energies": {"favours_the_defect": "most", "chemical_potentials_from_elements_at_0_K_eV": {"Ce": -8.97, "Zr": -9.04}, "in_equilibrium_with": ["the phases into which the crystal would decompose, in its place", "solid CeO₂ from the Materials Project", "solid ZrO₂ from the Materials Project"]}, "unpaired_electrons": {"0": 0, "-1": 1}}, "bader_charges": {"method": "Bader's partition of r²SCAN's density in our DFT code, on VASP's structures and spins, in units of e. They are usually much smaller than formal charges.", "by_the_cell's_charge": {"0": {"guest": 2.43, "atom_that_it_replaces": 2.72, "nearest_neighbours": [{"element": "O", "count": 6, "mean_charge": -1.31, "in_the_perfect_crystal": -1.36}]}, "−1": {"guest": 2.14, "atom_that_it_replaces": 2.72, "nearest_neighbours": [{"element": "O", "count": 6, "mean_charge": -1.34, "in_the_perfect_crystal": -1.36}]}}}, "second_code": {"method": "Our DFT code repeated the stable states in r²SCAN as single points on VASP's structures and spins, with its own PAW files and its own energies of the elements. It then searched each for a lower electronic state, with the spin free and the atoms held. The structures, the band edges, any change in a larger supercell and any hydrogen-like estimate are taken from the first calculation, so those aren't checked. For a localised carrier only the closed shell at its structure was repeated, since its energy is taken from that.", "levels_above_valence_band": {"(0/−1)": {"VASP_eV": 3.58, "dft_eV": 3.63, "difference_as_percent_of_the_gap": 0.9}}, "formation_energy_from_the_elements_in_mid_gap": {"VASP_eV": 0.84, "difference_as_percent": 5.1}, "search_by_charge": {"0": "It found no state more than 0.05 eV lower.", "−1": "It found no state more than 0.05 eV lower."}}, "g0w0": {"method": "Our DFT code ran G₀W₀ from r²SCAN, without spin–orbit coupling, on the host's own cell, with a k-mesh of 5×3×3, and on the defect's closed shells, with the supercell's 72 sites and one k-point. A closed shell's quasiparticle gives the level with the atoms held, and our own code corrects that for the cell's size, taking its charge as a point. VASP's energy of the relaxation that follows is added where an electron leaves, and subtracted where one arrives. A level that takes several electrons at once is the mean of its steps. These levels weren't converged in the cell's size or checked against measurements, and a d or f level can depend strongly on the functional from which G₀W₀ starts.", "host's_gap_eV": 5.73, "levels": {"(0/−1)": {"r²SCAN's_level_as_percent_of_HSE06's_gap": 68, "G₀W₀'s_level_above_its_valence_band_eV": 3.49, "as_percent_of_its_gap": 61, "steps": [{"from_charge": 0, "to_charge": -1, "G₀W₀'s_level_with_the_atoms_held_eV": 4.36, "r²SCAN's_relaxation_energy_eV": 0.87}]}}}}, "HSE06": {"method": {"name": "HSE06 supercell at one k-point, with the atoms relaxed from where r²SCAN left them after a search in PBEsol, and corrected for its size", "program": "Our DFT code, after the semilocal runs in VASP 6.6.1, with our own scripts for the search, the relaxations and the size correction", "known_error": "Levels of a 4f shell weren't checked against measurement. In r²SCAN, Eu's lay 1.1 and 2.9 eV nearer the valence band, in two crystals, than an empirical model of spectra puts them."}, "values": {"host_band_gap_eV": 5.36, "stable_charges": [0, -1], "further_charges_may_be_stable": true, "transition_levels": [{"charges": "0/-1", "above_valence_band_eV": 3.4, "below_conduction_band_eV": 1.96}], "capture_of_a_carrier": {"charge_before": -1, "captures": "hole", "zero_phonon_line_eV": 3.4, "relaxation_energy_eV": 1.11, "mean_phonon_energy_meV": 78, "huang_rhys_factor": 14.2, "classical_barrier_to_nonradiative_capture_eV": 1.18, "emission_peak_if_radiative_eV": 2.29, "emission_width_at_300_K_eV": 0.73}}}, "DD-RSH-CAM": {"method": {"name": "DD-RSH-CAM supercell at one k-point, with the atoms relaxed from where r²SCAN left them after a search in PBEsol, and corrected for its size", "program": "Our DFT code, after the semilocal runs in VASP 6.6.1, with our own scripts for the search, the relaxations and the size correction", "known_error": "Levels of a 4f shell weren't checked against measurement. In r²SCAN, Eu's lay 1.1 and 2.9 eV nearer the valence band, in two crystals, than an empirical model of spectra puts them."}, "values": {"host_band_gap_eV": 6.52, "stable_charges": [1, 0, -1], "further_charges_may_be_stable": true, "transition_levels": [{"charges": "+1/0", "above_valence_band_eV": 0.97, "below_conduction_band_eV": 5.55}, {"charges": "0/-1", "above_valence_band_eV": 4.2, "below_conduction_band_eV": 2.32}], "capture_of_a_carrier": {"charge_before": -1, "captures": "hole", "zero_phonon_line_eV": 4.2, "relaxation_energy_eV": 1.36, "mean_phonon_energy_meV": 78, "huang_rhys_factor": 17.3, "classical_barrier_to_nonradiative_capture_eV": 1.48, "emission_peak_if_radiative_eV": 2.84, "emission_width_at_300_K_eV": 0.81}}}}, "formation_energy_from_the_elements_in_mid_gap": {"about": "The guest comes from its element at 0 K, and any atom that it replaces returns to its own, so no compound limits their chemical potentials. The Fermi level is in the middle of HSE06's gap, and each method has its own lowest charge there. The elements have r²SCAN's structures and magnetic orders in each method, but for weak moments and moves worth under 0.05 eV, and any change that r²SCAN found in a larger supercell is added in each. Unless it's noted otherwise, the r²SCAN and rev-vdW-DF2 values are VASP's, shifted by our DFT code's difference from it on single points in r²SCAN. The HSE06 value comes from the same code and supercells as its levels, with no dispersion forces. The rev-vdW-DF2 value comes from single points in VASP on r²SCAN's structures and spins, at each charge within 0.5 eV of the lowest in r²SCAN. HSE06's and rev-vdW-DF2's formation energies haven't been checked against measurements. HSE06's value rests on elemental Ce and Zr, and a hybrid is poorly suited to a metal with partly filled d bands.", "r²SCAN": {"program": "VASP, shifted towards our DFT code", "charge": 0}, "HSE06": {"program": "our DFT code", "charge": 0, "energy_eV": 0.37, "by_charge_with_fermi_level_at_valence_band_top_eV": {"0": 0.37, "−1": 3.76}}, "rev-vdW-DF2": {"program": "VASP, shifted towards our DFT code", "charge": 0, "energy_eV": 0.92}}, "explaining_quantities": {"about": "These are for the first supercell, and the charges that came out stable, except those whose energy is only an estimate. Each functional relaxes from the last one's structure, and stops once it's predicted to gain under 8 meV more (16 in r²SCAN, after its first step), so distances may be a few hundredths of an Å off its own minimum, or still the last one's. One k-point can split bonds that should be equal, by as much as 6% for a soft centre in a narrow gap, and so a splitting of that size doesn't show a real distortion. A guest's move off its site may be false too. Orbitals are Kohn–Sham ones at the supercell's one k-point, which misses the band edges, and count from that functional's own valence-band top with no correction for the cell's charge, so they aren't transition levels. The nearest atoms needn't all be bonded.", "host_band_edges_on_r²SCAN's_structure_with_the_mean_potentials_aligned": {"r²SCAN": {"valence_band_top_eV": 0.0, "conduction_band_bottom_eV": 4.17}, "HSE06": {"valence_band_top_eV": -0.7, "conduction_band_bottom_eV": 4.59}}, "host_static_permittivity_in_r²SCAN_principal_values": [27.3, 30.3, 32.2], "r²SCAN": {"moments_and_shares": "within VASP's atomic spheres", "nearest_atoms_of_the_replaced_atom_Å": {"O": [2.11, 2.11, 2.11, 2.11, 2.11, 2.11]}, "by_charge": {"+1": {"is_settled": false, "nearest_atoms_Å": {"O": [2.16, 2.18, 2.2, 2.21, 2.26, 2.34]}, "guest_off_its_site_Å": 0.18, "largest_move_of_a_host_atom_Å": 0.2, "percent_of_the_trapped_carrier_on_the_guest": 1}, "0": {"no_atom_moved_in_this_functional": true, "nearest_atoms_Å": {"O": [2.2, 2.2, 2.23, 2.22, 2.23, 2.23]}, "guest_off_its_site_Å": 0.0, "largest_move_of_a_host_atom_Å": 0.13, "the_cell's_moment_μB": 0, "highest_filled_orbital": {"eV": -0.16, "percent_on_the_guest": 0}, "lowest_empty_orbital": {"eV": 2.21, "percent_on_the_guest": 99}}, "-1": {"nearest_atoms_Å": {"O": [2.28, 2.28, 2.32, 2.33, 2.32, 2.33]}, "guest_off_its_site_Å": 0.0, "largest_move_of_a_host_atom_Å": 0.23, "the_cell's_moment_μB": 1, "moment_on_the_guest_μB": 0.95, "highest_filled_orbital": {"eV": 3.96, "percent_on_the_guest": 97}, "lowest_empty_orbital": {"eV": 4.34, "percent_on_the_guest": 3}}}}, "HSE06": {"moments_and_shares": "Hirshfeld's and Voronoi's, in our DFT code", "nearest_atoms_of_the_replaced_atom_Å": {"O": [2.1, 2.1, 2.1, 2.1, 2.11, 2.11]}, "by_charge": {"+2": {"is_settled": false, "nearest_atoms_Å": {"O": [2.09, 2.1, 2.14, 2.26, 2.29, 2.37]}, "guest_off_its_site_Å": 0.5, "largest_move_of_a_host_atom_Å": 1.1, "the_cell's_moment_μB": 0, "highest_filled_orbital": {"eV": -0.15, "percent_on_the_guest": 0}, "lowest_empty_orbital": {"eV": 3.96, "percent_on_the_guest": 93}}, "0": {"nearest_atoms_Å": {"O": [2.19, 2.19, 2.21, 2.21, 2.21, 2.21]}, "guest_off_its_site_Å": 0.0, "largest_move_of_a_host_atom_Å": 0.12, "the_cell's_moment_μB": 0, "highest_filled_orbital": {"eV": -0.16, "percent_on_the_guest": 0}, "lowest_empty_orbital": {"eV": 4.25, "percent_on_the_guest": 95}}, "-1": {"nearest_atoms_Å": {"O": [2.27, 2.27, 2.32, 2.32, 2.32, 2.32]}, "guest_off_its_site_Å": 0.0, "largest_move_of_a_host_atom_Å": 0.23, "the_cell's_moment_μB": 1, "moment_on_the_guest_μB": 0.99, "highest_filled_orbital": {"eV": 3.15, "percent_on_the_guest": 96}, "lowest_empty_orbital": {"eV": 5.51, "percent_on_the_guest": 1}}}}, "DD-RSH-CAM": {"moments_and_shares": "Hirshfeld's and Voronoi's, in our DFT code", "nearest_atoms_of_the_replaced_atom_Å": {"O": [2.09, 2.09, 2.09, 2.09, 2.11, 2.11]}, "by_charge": {"+2": {"is_settled": false, "nearest_atoms_Å": {"O": [2.09, 2.09, 2.15, 2.26, 2.3, 2.38]}, "guest_off_its_site_Å": 0.5, "largest_move_of_a_host_atom_Å": 1.13, "the_cell's_moment_μB": 0, "highest_filled_orbital": {"eV": -0.16, "percent_on_the_guest": 0}, "lowest_empty_orbital": {"eV": 5.95, "percent_on_the_guest": 38}}, "+1": {"nearest_atoms_Å": {"O": [2.11, 2.16, 2.18, 2.19, 2.24, 2.42]}, "guest_off_its_site_Å": 0.24, "largest_move_of_a_host_atom_Å": 0.2, "the_cell's_moment_μB": 1, "moment_on_the_guest_μB": 0.0, "highest_filled_orbital": {"eV": -0.18, "percent_on_the_guest": 0}, "lowest_empty_orbital": {"eV": 3.14, "percent_on_the_guest": 3}}, "0": {"nearest_atoms_Å": {"O": [2.2, 2.2, 2.2, 2.2, 2.2, 2.2]}, "guest_off_its_site_Å": 0.0, "largest_move_of_a_host_atom_Å": 0.12, "the_cell's_moment_μB": 0, "highest_filled_orbital": {"eV": -0.17, "percent_on_the_guest": 0}, "lowest_empty_orbital": {"eV": 6.65, "percent_on_the_guest": 32}}, "-1": {"nearest_atoms_Å": {"O": [2.29, 2.29, 2.33, 2.33, 2.33, 2.33]}, "guest_off_its_site_Å": 0.0, "largest_move_of_a_host_atom_Å": 0.25, "the_cell's_moment_μB": 1, "moment_on_the_guest_μB": 0.99, "highest_filled_orbital": {"eV": 1.89, "percent_on_the_guest": 95}, "lowest_empty_orbital": {"eV": 6.67, "percent_on_the_guest": 1}}}}}, "structure": {"host": {"relaxed_in": "r²SCAN", "relaxed_by": "our DFT code", "cell": {"a": 6.855, "b": 6.871, "c": 3.238}, "sites": [["Hf", "2a", 0, 0, 0], ["Zr", "2c", 0.5, 0, 0.5], ["O", "4g", 0.3043, 0, 0], ["O", "4j", 0, 0.1935, 0.5]], "starting_structure": "a calculated one from the Materials Project"}, "defect_in_r²SCAN": {"supercell_vectors_Å": [[6.855, -6.871, 0.0], [-6.855, -6.871, 0.0], [0.0, 0.0, -9.715]], "the_16_nearest_atoms_from_the_guest_by_charge_Å": {"+1, not settled": [["O", 1.23, 0.02, 1.78], ["O", -0.19, 2.18, -0.01], ["O", 1.25, -0.01, -1.81], ["O", -0.19, -2.2, -0.02], ["O", -1.53, -0.01, 1.66], ["O", -1.55, -0.05, -1.76], ["Zr", -0.23, -0.01, 3.26], ["Zr", -0.11, -0.01, -3.33], ["O", 3.18, 1.3, -0.01], ["O", 3.18, -1.32, -0.01], ["Hf", 3.3, -0.01, 1.63], ["Hf", 3.31, -0.01, -1.65], ["O", -3.57, 1.31, -0.02], ["O", -3.59, -1.33, -0.02], ["Hf", -0.19, 3.47, 1.63], ["O", -0.22, 2.1, -3.21]], "0": [["O", 0.0, -2.2, 0.0], ["O", 0.0, 2.2, 0.0], ["O", -1.39, 0.0, -1.74], ["O", 1.38, 0.0, 1.74], ["O", -1.39, 0.0, 1.74], ["O", 1.38, 0.0, -1.74], ["Zr", 0.0, 0.0, -3.28], ["Zr", 0.0, 0.0, 3.28], ["O", 3.39, 1.32, 0.0], ["O", 3.39, -1.32, 0.0], ["O", -3.4, -1.32, 0.0], ["O", -3.4, 1.32, 0.0], ["Hf", 3.44, 0.0, -1.63], ["Hf", 3.45, 0.01, 1.63], ["Hf", -3.45, 0.0, -1.63], ["Hf", -3.45, 0.01, 1.63]], "-1": [["O", 0.0, 2.28, 0.0], ["O", 0.0, -2.28, 0.0], ["O", 1.43, -0.01, -1.83], ["O", -1.44, 0.01, 1.83], ["O", 1.43, 0.0, 1.83], ["O", -1.44, 0.01, -1.83], ["Zr", 0.0, 0.0, 3.27], ["Zr", 0.0, 0.0, -3.27], ["O", 3.39, 1.32, 0.0], ["O", 3.39, -1.32, 0.0], ["O", -3.4, 1.32, 0.0], ["O", -3.4, -1.32, 0.0], ["Hf", 3.44, 0.0, -1.64], ["Hf", 3.44, 0.0, 1.64], ["Hf", -3.44, 0.0, -1.64], ["Hf", -3.44, 0.0, 1.64]]}}}, "notes": {"on all the methods": ["Charges from +2 to −4 were calculated, in a supercell of 72 atoms whose images lie 9.7 Å apart. There, at one mean-value k-point, away from Γ, VASP relaxed 53 defect structures with PBEsol, and then, with r²SCAN, the best at each charge that the defect held. A relaxation stops, often at its first step in the second functional, once it is predicted to gain under 4 meV more in the first or 8 meV in the second (16 after its first step), and that gain is counted. One that runs out of steps may have up to 50 meV left. The size correction (after Kumagai and Oba) uses a static permittivity of 27 to 32 by axis. Of the structures in PBEsol, 20 began from random distortions, at charges of +2, 0 and −1, and twelve of these came to no usable end. Where PBEsol left other forms near the best there, the lowest few were relaxed in r²SCAN too. Last, one in PBEsol began from the best structure of a nearby charge. That stage found no clearly lower state that is counted.", "An electron that might trap itself beside it wasn't sought.", "Only the nearest neighbours are listed, so longer bonds may be left out.", "Every value leaves out spin–orbit coupling, which in r²SCAN hardly changes the host's gap.", "The host was relaxed with its symmetry kept. On a coarser k-mesh that both codes took, VASP's gap with the supercell's PAW files differs from our DFT code's in HSE06 by −0.014 eV (−0.3%), and in DD-RSH-CAM by −0.007 eV (−0.1%).", "DD-RSH-CAM's share of exact exchange comes from the electronic permittivity in r²SCAN, and wasn't made self-consistent. Fitted to the screening in the random-phase approximation on r²SCAN's bands, its inverse range is 1.44 Å⁻¹.", "The search can still miss a lower structure. In 91 settled defects of a random sample, twelve further random starting structures at each charge that they held lowered the least energy at some Fermi level by over 0.1 eV in 11, in r²SCAN's first supercell. The median of those falls was 0.4 eV (17% of the gap), and the largest 1.9 eV. Counting unstable charges too, 27 of 424 states fell by over 0.1 eV. This record's values include no such further random structures.", "To scale any error here, 0.1 eV is 1.9% of this crystal's gap in HSE06. The tests and other runs of ours that the methods' notes cite mostly used earlier builds of the programs."], "on r²SCAN": ["Aligned by the mean electrostatic potential, HSE06's valence-band top lies 0.70 eV below r²SCAN's, and its conduction-band bottom 0.42 eV above r²SCAN's, whose gap is 4.17 eV with the supercell's settings. Unless it is said below, a deep level stays put while those edges move, so its depth changes by that edge's shift.", "With r²SCAN, VASP also ran the states that are stable or nearly so in a larger supercell, of 144 atoms whose images lie 13.7 Å apart, but at a charge of +1, a carrier that was held in the first cell didn't stay localised there by our test, which can be too strict. So they all keep the first cell's energies, of which that state's is less sure than usual. In the larger cell the trapped hole kept 20% of its orbital on its leading atom, against 42% in the first. So it isn't settled that the hole traps itself, and its trapped structure may come from the first cell's small size.", "At a charge of 0, it has 6 O at 2.22 Å, where Zr had 6 O at 2.10 Å. At a charge of −1, with one unpaired electron and 94% of the atoms' spin on one Ce, it has 6 O at 2.28 to 2.33 Å, where Zr had 6 O at 2.10 Å. At a charge of +1 the defect has the localised hole. 42% of its orbital is on one O, with 7% on another O nearby. The first O's bond to Hf, of 2.06 Å, lengthens by 0.06 Å, its bond to Zr, of 2.07 Å, lengthens by 0.06 Å, and its bond to Ce, of 2.23 Å, lengthens by 0.12 Å.", "At a charge of +2 it or the atoms near it can rearrange, but the best such structure that was found misses being stable by 0.13 eV where it comes nearest: it has 6 O at 2.12 to 2.40 Å, where Zr had 6 O at 2.10 Å, and lies 0.5 Å off the site, and one O atom has moved 1.1 Å off its site, and two O have formed a bond of 1.49 Å.", "These energies put the crystal 53 meV per atom above its competing phases of other formulas, so it is taken as level with them, which narrows the chemical potentials' range or fixes them.", "Of that relaxation, 0.35 eV is the correction for the cell's size, mostly for the ions' polarisation beyond it. The motion and its forces are only those within the cell. By the forces that set off that motion, the phonons' mean energy is 77 meV, and so the Huang–Rhys factor is 13. That makes the band 0.66 eV wide at half its height in the cold, and 0.69 eV at 300 K. The two states' parabolas cross 1.6 eV up, which is the classical barrier to capture without light. Any error in HSE06's gap passes into these energies. Stiff modes rule the phonons' mean energy, so the Huang–Rhys factor is a lower bound. This isn't the light of a transition within Ce's own d or f shells, which wasn't calculated. The hole is taken from its band's edge, though by this method it first traps itself in this crystal, by 0.34 eV, which would lower the zero-phonon line by as much. In our tests of an earlier version of this method in GaN, emission peaks were 0.15 to 0.9 eV too low, or 4 to 26% of its gap.", "Where Ce has a partly filled d or f shell, its levels are less sure, since r²SCAN misplaces such a shell. Spin–orbit coupling is left out, though it is strong in the f shell of Ce.", "At a charge of +1 the hole was trapped only in the first supercell, so it may be shallow, and that charge's energy and levels aren't settled. Whether a charge more positive than 0 is stable isn't known, since that turns on an energy that this method can't give.", "These numbers aren't settled, and are only for information. With the Fermi level at the valence-band top, the formation energy came out at 0.88 eV at a charge of +2 and 0.75 eV at +1. A localised carrier's energy is from an orbital of the distorted cell without it, and moves with its band edge from r²SCAN to HSE06. Counted from the valence-band top, the runs put the level (+1/0) at 0.06 eV.", "O₂ is taken as no richer than at 1000 K and 1 bar, and all else is at 0 K. With the Fermi level less than 0.90 eV below the conduction-band bottom its energy is below zero, so it would form until it had pushed the Fermi level back. No growth is in equilibrium with so unstable a crystal. ", "HSE06 often makes so wide a gap too narrow, by a few tenths of an eV or, in the widest, by over 2 eV, so levels may lie further from one edge or both than is given, and one just inside the true gap may be missed. The edges' error also passes into the formation energies of charged states, and of those with a shallow or localised carrier.", "The chemical potentials rest on energies at 0 K in r²SCAN, by our DFT code, of the elements, the host and any competing phases, each relaxed within its symmetry and searched for lower magnetic states in small cells. Those phases were picked from lists of known and predicted crystals by earlier calculations and learned potentials' estimates, so one may have been missed. Unmeasured cells that seem to be only the host with a little of the guest weren't counted.", "The formation energy depends only on the difference between the two chemical potentials, and other pairs may give the same."], "on HSE06": ["Our DFT code then relaxed the perfect cell and four of the defect's structures in HSE06, on the same lattice. The perfect cell's atoms moved by up to 0.01 Å, which gained 0.09 eV, and the defect's structures were given the same moves beforehand. The valence-band top and the gap of 5.36 eV are HSE06's by our DFT code for the crystal's own cell, whose atoms were relaxed likewise, but on a k-mesh and with its symmetry kept. That widened the gap by 0.06 eV.", "At a charge of +2, some of the holes are in a bond between the host's own O atoms. In HSE06 the lowest such bond that we found in the perfect crystal, calculated likewise, has its own level (+2/0) 0.17 eV above the valence-band top. The defect's state in HSE06 lies 0.10 eV higher than it would with such holes in such bonds far away (by that bond's energy in the first supercell), so they are taken as the host's, and that method counts no charge from +2 up. Whether a charge more positive than 0 is stable isn't known.", "At each structure's end our DFT code searched for a lower electronic state, with the net spin free. The atoms were held in that search, so it can miss a state that is lower only once they have moved. For the states that count it found none more than 0.03 eV lower.", "With r²SCAN, VASP also ran the states that are stable or nearly so in a larger supercell, of 144 atoms whose images lie 13.7 Å apart, but at a charge of +1, a carrier that was held in the first cell didn't stay localised there by our test, which can be too strict. So they all keep the first cell's energies, of which that state's is less sure than usual.", "As the Fermi level rises through the gap, the defect's charge seems to go from +2 to 0, then −1. (+2/0) isn't settled, and came out 0.12 eV above the valence-band top and 5.24 eV below the conduction-band bottom. It takes more than one electron at once (negative U), and there the charge +1 lies 0.13 eV higher. (0/−1) lies 3.40 eV above the valence-band top and 1.96 eV below the conduction-band bottom.", "That study's energy at a charge of +1 isn't plain r²SCAN's, whose self-interaction tends to spread a carrier. The trapped hole's energy is taken from its orbital, as calculated in the same structure without that carrier. Not all of that study's levels are settled.", "At a charge of 0, it has 6 O at 2.20 Å, where Zr had 6 O at 2.10 Å. At a charge of −1, with one unpaired electron and 98% of the atoms' spin on one Ce, it has 6 O at 2.27 to 2.32 Å, where Zr had 6 O at 2.10 Å. At a charge of +2, it has 6 O at 2.09 to 2.37 Å, where Zr had 6 O at 2.10 Å, and lies 0.5 Å off the site, and one O atom has moved 1.1 Å off its site, and two O have formed a bond of 1.46 Å.", "The defect's own relaxation in HSE06 gained 0.03 eV at +2, 0.13 eV at +1, 0.00 eV at 0 and 0.00 eV at −1.", "At a charge of −1 the defect can capture a hole from the valence-band top, which frees 3.40 eV. The atoms then move, by 1.2 amu^½ Å in mass-weighted distance, and give 1.11 eV to phonons, so the emission peaks at 2.29 eV. Of that relaxation, 0.37 eV is the correction for the cell's size, mostly for the ions' polarisation beyond it. The motion and its forces are only those within the cell. By the forces that set off that motion, the phonons' mean energy is 78 meV, and so the Huang–Rhys factor is 14. That makes the band 0.69 eV wide at half its height in the cold, and 0.73 eV at 300 K. The two states' parabolas cross 1.2 eV up, which is the classical barrier to capture without light. Any error in HSE06's gap passes into these energies. Stiff modes rule the phonons' mean energy, so the Huang–Rhys factor is a lower bound. This isn't the light of a transition within Ce's own d or f shells, which wasn't calculated. This hybrid's light, as it's calculated here, wasn't checked against measurement.", "Where Ce has a partly filled d or f shell, its levels are less sure, since its starting structures and spins come from semilocal functionals, and a hybrid too can misplace such a shell. Spin–orbit coupling is left out, though it is strong in the f shell of Ce. That near the valence-band top, and at so high a charge, (+2/0) may not lie in the gap at all, given the error of the correction for the cell's size.", "HSE06 often makes so wide a gap too narrow, by a few tenths of an eV or, in the widest, by over 2 eV, so levels may lie further from one edge or both than is given, and one just inside the true gap may be missed.", "This Ce has no valence electron left to give once the defect's charge is 0, so at +2 the further holes are on the host's atoms."], "on DD-RSH-CAM": ["Our DFT code then relaxed the perfect cell and four of the defect's structures in DD-RSH-CAM, on the same lattice. The perfect cell's atoms moved by up to 0.02 Å, which gained 0.13 eV, and the defect's structures were given the same moves beforehand. The valence-band top and the gap of 6.52 eV are DD-RSH-CAM's by our DFT code for the crystal's own cell, whose atoms were relaxed likewise, but on a k-mesh and with its symmetry kept. That widened the gap by 0.09 eV. DD-RSH-CAM's share of exact exchange falls from 100% at short range to 22% at long range, which is the inverse of the crystal's electronic permittivity, and is half way between at 0.3 Å. Where a band edge is made of d levels whose shell isn't full, DD-RSH-CAM's gap can be far too wide: by 1 to 3 eV in the monoxides from MnO to NiO (Liu et al., 2020, J. Phys.: Condens. Matter 32, 015502). In our tests it is 0.7 eV too wide in TiO₂, whose shell is empty, and in LiCoO₂, whose cobalt has no moment, it is 6.5 eV where HSE06 gives 4.2.", "At a charge of +2, some of the holes are in a bond between the host's own O atoms. In DD-RSH-CAM the lowest such bond that we found in the perfect crystal, calculated likewise, has its own level (+2/0) 0.93 eV above the valence-band top. The defect's state in DD-RSH-CAM lies 0.16 eV higher than it would with such holes in such bonds far away (by that bond's energy in the first supercell), so they are taken as the host's, and that method counts no charge from +2 up. Whether a charge more positive than +1 is stable isn't known.", "At each structure's end our DFT code searched for a lower electronic state, with the net spin free. The atoms were held in that search, so it can miss a state that is lower only once they have moved. For the states that count it found none more than 0.03 eV lower.", "With r²SCAN, VASP also ran the states that are stable or nearly so in a larger supercell, of 144 atoms whose images lie 13.7 Å apart, but at a charge of +1, a carrier that was held in the first cell didn't stay localised there by our test, which can be too strict. So they all keep the first cell's energies, of which that state's is less sure than usual.", "As the Fermi level rises through the gap, the defect's charge seems to go from +2 to +1, then 0, then −1. (+2/+1) isn't settled, and came out 0.72 eV above the valence-band top and 5.80 eV below the conduction-band bottom. (+1/0) lies 0.97 eV above the valence-band top and 5.55 eV below the conduction-band bottom. (0/−1) lies 4.20 eV above the valence-band top and 2.32 eV below the conduction-band bottom.", "That puts (+1/0) 5.24 eV and (0/−1) 1.71 eV below HSE06's conduction-band bottom. That study's energy at a charge of +1 isn't plain r²SCAN's, whose self-interaction tends to spread a carrier. The trapped hole's energy is taken from its orbital, as calculated in the same structure without that carrier. Not all of that study's levels are settled.", "At a charge of 0, it has 6 O at 2.20 Å, where Zr had 6 O at 2.09 Å. At a charge of +1, with one unpaired electron and 85% of the atoms' spin on one O, it has 6 O at 2.11 to 2.42 Å, where Zr had 6 O at 2.09 Å. At a charge of −1, with one unpaired electron and 98% of the atoms' spin on one Ce, it has 6 O at 2.29 to 2.33 Å, where Zr had 6 O at 2.09 Å. At a charge of +2, it has 6 O at 2.09 to 2.38 Å, where Zr had 6 O at 2.09 Å, and lies 0.5 Å off the site, and one O atom has moved 1.1 Å off its site, and two O have formed a bond of 1.44 Å.", "The defect's own relaxation in DD-RSH-CAM gained 0.07 eV at +2, 0.31 eV at +1, 0.00 eV at 0 and 0.01 eV at −1.", "At a charge of −1 the defect can capture a hole from the valence-band top, which frees 4.20 eV. The atoms then move, by 1.4 amu^½ Å in mass-weighted distance, and give 1.36 eV to phonons, so the emission peaks at 2.84 eV. Of that relaxation, 0.39 eV is the correction for the cell's size, mostly for the ions' polarisation beyond it. The motion and its forces are only those within the cell. By the forces that set off that motion, the phonons' mean energy is 78 meV, and so the Huang–Rhys factor is 17. That makes the band 0.77 eV wide at half its height in the cold, and 0.81 eV at 300 K. The two states' parabolas cross 1.5 eV up, which is the classical barrier to capture without light. Any error in DD-RSH-CAM's gap passes into these energies. Stiff modes rule the phonons' mean energy, so the Huang–Rhys factor is a lower bound. This isn't the light of a transition within Ce's own d or f shells, which wasn't calculated. This hybrid's light, as it's calculated here, wasn't checked against measurement.", "Where Ce has a partly filled d or f shell, its levels are less sure, since its starting structures and spins come from semilocal functionals, and a hybrid too can misplace such a shell. Spin–orbit coupling is left out, though it is strong in the f shell of Ce.", "In the study in r²SCAN, the last hole at a charge of +1 is bound hardly more deeply, if at all, than one that traps itself in the perfect crystal, which gains 0.34 eV with its self-interaction avoided. So it may belong or pass to the host, and that charge may not be stable.", "The search can miss holes that are trapped on separate anions, and the hybrid was given a further start for them only where its notes say so, on one choice of atoms. So a state with several holes may lie lower than any here, by some tenths of an eV or more, which would move or add levels on the valence band's side.", "This Ce has no valence electron left to give once the defect's charge is 0, so at +2 the further holes are on the host's atoms."]}, "run_times": ["HSE06 single point, with a search for lower states, in our DFT code, 2 runs (72 atoms): 484 to 493 s each on 8 vCPUs (AMD EPYC, Intel Xeon).", "HSE06 relaxation, with a search for lower states, in our DFT code, 5 runs (72 atoms): 308 to 3,818 s each on 8 vCPUs (AMD EPYC, Intel Xeon).", "HSE06 band edges of the host in our DFT code (6 atoms): 9 s on 16 vCPUs (AMD EPYC).", "HSE06 relaxation of the host's own cell in our DFT code (6 atoms): 38 s on 8 vCPUs (Intel Xeon).", "HSE06 band edges of the host in our DFT code (6 atoms): 15 s on 8 vCPUs (AMD EPYC).", "DD-RSH-CAM single point, with a search for lower states, in our DFT code, 2 runs (72 atoms): 762 to 817 s each on 8 vCPUs (AMD EPYC).", "DD-RSH-CAM relaxation, with a search for lower states, in our DFT code, 5 runs (72 atoms): 475 to 6,629 s each on 8 vCPUs (AMD EPYC, Intel Xeon).", "DD-RSH-CAM band edges of the host in our DFT code (6 atoms): 15 s on 16 vCPUs (AMD EPYC).", "DD-RSH-CAM relaxation of the host's own cell in our DFT code (6 atoms): 37 s on 8 vCPUs (AMD EPYC).", "DD-RSH-CAM band edges of the host in our DFT code (6 atoms): 45 s on 8 vCPUs (Intel Xeon).", "HSE06 single point of a reference in our DFT code, 2 runs (1 to 2 atoms): 25 to 41 s each on 8 vCPUs (AMD EPYC).", "r²SCAN single point, with a search for lower states, in our DFT code, 4 runs (72 atoms): 51 to 285 s each on 8 vCPUs (AMD EPYC, Intel Xeon).", "r²SCAN single point of a reference in our DFT code, 2 runs (1 to 2 atoms): 3 to 8 s each on 8 vCPUs (AMD EPYC).", "G₀W₀ of the host in our DFT code (6 atoms): 7 s on 16 vCPUs (AMD EPYC).", "G₀W₀ of a doped supercell in our DFT code (72 atoms): 184 s on 16 vCPUs (Intel Xeon)."]}